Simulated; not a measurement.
{"formula": "Cu2ZnSi", "space_group": "R3m", "property": "optical response and colour of a metal", "method": {"name": "r²SCAN", "program": "dft", "known_error": "In our tests on 21 metals, its reflectance near 633 nm missed the measured one by 4 percentage points in the median, but by 19 to 28 in copper, TiN and AuAl₂, and in an earlier test by 38 in VN."}, "notes": ["The spectrum is that of independent particles, without local fields or spin–orbit coupling. The free electrons' damping isn't calculated, but taken as 0.1 eV. The transitions between bands are smeared by 0.1 eV, and their lifetimes, which would smooth peaks and dips, are left out.", "A reflectance is a flat surface's at normal incidence, and the colour is that of its mirror reflection in daylight. They and ε are means over polarisations. The film is free-standing and has that mean ε, and the sunlight is AM1.5G. The sphere is far smaller than the wavelength, and a value for a range is a mean over photon energy. The dip is the lowest clear local minimum from 390 to 750 nm, and its place is only rough.", "r²SCAN puts the filled d bands of Cu too high, so any transitions from them begin too low, in a true metal by some tenths of an eV.", "The lowest plasmon is taken as the first energy at which ε₁ rises through zero with an ε₂ under 2, or under 5 if that zero is sharp. The strongest peak of energy loss can lie far higher. Over 8 eV ε₁ often grazes zero, so the plasmon can be many eV wide, and another zero could have counted. Its energy hasn't been tested against measurement."], "values": {"unscreened_plasma_energy_of_free_electrons_eV": 6.77, "least_unscreened_plasma_energy_over_polarisations_eV": 5.98, "polarisation_of_plasmon_and_onset": "across c", "lowest_plasmon_eV": 15.81, "interband_onset_eV": null, "reflectance_percent": {"450 nm": 61, "550 nm": 72, "633 nm": 75, "650 nm": 74}, "permittivity_at_633_nm": {"ε1": -24, "ε2": 23}, "dip_in_reflectance": {"wavelength_nm": 450, "reflectance_percent": 61}, "interband_ε2": {"0.5 eV": 110, "0.75 eV": 68, "1 eV": 57, "1.25 eV": 48, "1.5 eV": 30, "2 eV": 21, "3 eV": 16, "5 eV": 7.8}, "plasmonic_quality_−ε1/ε2_at_633_nm": 1.0, "colour_CIELAB": {"L*": 88, "a*": -1, "b*": 8, "C*": 8}, "sunlight_absorbed_by_an_opaque_piece_percent": 26, "daylight_through_a_10_nm_film_percent": 20, "width_of_hyperbolic_range_eV": 0.0, "absorption_of_a_small_sphere_in_water_um2_per_um3": {"400 to 700 nm": 12, "700 to 1350 nm": 2.9}, "mean_interband_ε2_from_800_to_2500_nm": 59}, "structure": {"cell": {"a": 2.678, "c": 24.057}, "sites": [["Cu", "3a", 0, 0, 0], ["Cu", "3a", 0, 0, 0.1727], ["Zn", "3a", 0, 0, 0.4198], ["Si", "3a", 0, 0, 0.5862]], "relaxed_in": "r²SCAN", "starting_structure": "a calculated one from the Alexandria database"}, "ground_state": {"method": "r²SCAN", "program": "dft", "energy_above_hull_meV_per_atom": 118, "magnetic_order": "none"}, "notes_on_the_results": {"notes": ["The free electrons' plasma energy is 6.77 eV (7.1 across c and 6.0 along c). The plasmon is given for light polarised across c, where the crystal conducts best. With the transitions between bands, the lowest plasmon lies at 15.81 eV, where that polarisation's ε₁ rises through zero and ε₂, with the free electrons' part, is 0.79.", "For light polarised across c, the ε₂ of the transitions between bands is already over 1 at 0.3 eV, the lowest energy that is looked at, so no onset is given. A clear window, in which it stays under 1 just above the plasmon, is looked for only where the plasmon lies under 5 eV.", "At 633 nm, by axis, ε is −33 + 25i across c and −5.0 + 20i along c. Depending on the polarisation, it reflects 82% across c and 59% along c, a contrast of 23 points.", "The absorption of a small sphere of it in water has no strong, clear peak between 0.5 and 5 eV, but rises to 66 μm² per μm³ by 5 eV. The sphere's plasmon needs ε₁ near −3.5 and a small ε₂."]}, "run_times": {"this_property": ["r²SCAN single point with independent-particle optics (4 atoms, 1,352 k-points, 45 bands, k·p interpolation between the k-points): 62 s on 4 vCPUs (Intel Xeon)."]}}